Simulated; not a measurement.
{"formula": "Mg2ZrPd", "space_group": "F-43m", "property": "relaxed structure and formation energy", "method": {"name": "r²SCAN", "program": "dft", "known_error": "On alloys and other crystals with few anions or none in our tests, it missed measured formation enthalpies by 0.05 eV per atom and volumes by 1.5% on average. Its competing phases and elements may have used any of our builds. Put on one zero, their energies agreed within 0.13 meV per atom in nine of ten, but about one magnetic run in fifty ended in another state."}, "notes": ["A learned potential took the relaxation's first steps, and DFT finished it. No distortion of lower symmetry was looked for, except any that an order of spins or orbitals brings, so the crystal may be unstable against one.", "The hull is built from a list of measured and predicted phases of these elements, in the same method. Most of those were relaxed by a learned potential and then loosely by DFT, which in a few left the potential's cell as it was.", "In our tests the cohesive energies of 22 transition metals missed by 0.4 eV per atom on average, and a compound carries its elements' errors in proportion.", "A label such as Mg1 counts that element's sites, in the structure's order.", "The formation energy is relative to hcp Mg, ω-Zr (lower in r²SCAN than its usual form) and fcc Pd (ferromagnetic in r²SCAN, unlike the real metal; the moments lower that metal by about 10 meV per Pd atom).", "Our list of phases has no other structure of this formula, so none was compared."], "caution": "Some of these results are doubtful; see the notes after them.", "structure": {"cell": {"a": 6.663}, "sites": [["Mg", "4a", 0, 0, 0], ["Mg", "4c", 0.25, 0.25, 0.25], ["Zr", "4b", 0.5, 0.5, 0.5], ["Pd", "4d", 0.75, 0.75, 0.75]], "relaxed_in": "r²SCAN", "before_relaxation": {"source": "a calculated one from the Open Quantum Materials Database", "space_group": "F-43m", "cell": {"a": 6.673}, "sites": [["Mg", "4a", 0, 0, 0], ["Mg", "4c", 0.25, 0.25, 0.25], ["Zr", "4b", 0.5, 0.5, 0.5], ["Pd", "4d", 0.75, 0.75, 0.75]]}}, "values": {"formation_energy_eV_per_atom": -0.342, "energy_above_hull_meV_per_atom": 60, "cohesive_energy_eV_per_atom": 3.64, "band_gap_eV": 0.0, "states_at_fermi_level_per_eV_per_atom": 0.16, "unenhanced_sommerfeld_coefficient_mJ_per_K2_per_mol_of_atoms": 0.38, "density_g_per_cm3": 5.53, "volume_Å3_per_atom": 18.49, "magnetic_order": "none", "dimensions_of_bonding": 3, "is_polar": false, "nearest_neighbours_Å": {"Mg–Pd": 2.89, "Mg–Zr": 2.89}, "neighbours": {"Mg1": "4 Pd at 2.89 Å, 4 Mg at 2.89 Å and 6 Zr at 3.33 Å", "Mg2": "4 Zr at 2.89 Å, 4 Mg at 2.89 Å and 6 Pd at 3.33 Å", "Zr": "10 Mg (4 at 2.89 and 6 at 3.33 Å) and 4 Pd at 2.89 Å", "Pd": "10 Mg (4 at 2.89 and 6 at 3.33 Å) and 4 Zr at 2.89 Å"}, "lowest_mixture_of_other_formulas": [{"formula": "Mg26Pd7", "space_group": "Fm-3", "share_of_atoms": 0.635, "formation_energy_eV_per_atom": -0.366, "structure_is_by_analogy": true}, {"formula": "Zr2Pd", "space_group": "I4/mmm", "share_of_atoms": 0.346, "formation_energy_eV_per_atom": -0.49, "structure_is_from": "the Materials Project"}, {"formula": "Zr", "share_of_atoms": 0.019}], "energy_above_that_mixture_meV_per_atom": 60}, "notes_on_the_results": {"notes": ["The states at the Fermi level are averaged over about 0.1 eV. Its bands overlap so little that this average may be what gives it most of them, so they and the Sommerfeld coefficient are only rough.", "No lower state came from starting with parallel spins.", "It has no gap, as the valence and conduction bands overlap, by at least 0.17 eV.", "Its bands, in r²SCAN, touch or overlap only slightly, and that functional can close a real gap."]}, "run_times": {"relaxation_and_ground_state": ["The learned potential PET-MAD, first guess at the structure, which DFT may not use (4 atoms): 10 s on 4 vCPUs (AMD EPYC).", "r²SCAN single point, 4 runs (4 atoms): from 3 s (432 k-points, spin-polarised, light settings) to 5 s (5×5×5 k-mesh, spin-polarised) on 4 vCPUs (AMD EPYC), summing to 15 s.", "r²SCAN relaxation, 2 runs (4 atoms): 6 s (8×8×8 k-mesh, 4 steps) and 6 s (14×14×14 k-mesh, 2 steps) on 4 vCPUs (AMD EPYC).", "r²SCAN single point with band energies, 3 runs (4 atoms, 9×9×9 k-mesh): from 4 s (bands at 108 k-points) to 7 s (bands at 334 k-points) on 4 vCPUs (AMD EPYC), summing to 15 s.", "Together these used 3.5 vCPU-minutes."]}}